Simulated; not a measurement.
{"formula": "Zn(BH4)2", "space_group": "I4_122", "property": "spin–orbit splittings at the band edges", "method": {"name": "r²SCAN with spin–orbit coupling", "program": "dft", "known_error": "In our tests on 11 semiconductors with no atom heavier than tellurium, r²SCAN's split-off energies were typically 5% under the measured ones (in Carrier and Wei, arXiv:cond-mat/0403409), while its gaps are usually too narrow, and its spin splittings have had only one test against measurement (Sakano et al., arXiv:1205.3005)."}, "notes": ["The bands, and so the gap, were made self-consistent with spin–orbit coupling, with no atom moved.", "Coordinates of k are in the reciprocal axes of the conventional cell.", "The remaining notes are on the crystal's structure and ground state.", "The gap in r²SCAN is typically 20 to 30% too narrow, by our tests."], "caution": "The crystal's structure or ground state is in some doubt; see the notes after the results.", "structure": {"cell": {"a": 6.863, "c": 12.187}, "sites": [["Zn", "4a", 0, 0, 0], ["B", "8f", 0.9356, 0.25, 0.125], ["H", "16g", 0.0474, 0.2479, 0.2044], ["H", "16g", 0.1085, 0.6673, 0.3874]], "relaxed_in": "r²SCAN", "starting_structure": "a calculated one from the Materials Project"}, "values": {"r²SCAN_gap_without_the_coupling_eV": 5.23, "r²SCAN_gap_with_the_coupling_eV": 5.23, "valence_top_at": "zone-boundary point k = (0, 0, 1)", "conduction_bottom_at": "Γ", "valence_spin_splitting_meV": 0, "valence_spin_splitting_coefficient_α_eV_Å": "under 0.05", "conduction_spin_splitting_meV": 0, "conduction_spin_splitting_coefficient_α_eV_Å": "under 0.05"}, "ground_state": {"method": "r²SCAN", "program": "dft", "energy_above_hull_meV_per_atom": 6, "magnetic_order": "none"}, "notes_on_the_results": {"notes": ["Without the coupling, neither edge is a threefold level that lies clear of the other bands, so no split-off energy is given.", "Spins at the valence edge: the band's two branches lie within 1 meV of each other. Near the zone-boundary point k = (0, 0, 1) they have no splitting that is linear in k, or one with a coefficient under 0.05 eV Å. The fit gives about 0.012, which is too small to be resolved here.", "Spins at the conduction edge: the band's two branches lie within 1 meV of each other. Near Γ they have no splitting that is linear in k, or one with a coefficient under 0.05 eV Å.", "The remaining notes are on the crystal's structure and ground state.", "Learned potentials relaxed some other structures of this formula and put them higher, and DFT didn't calculate them, so one may still be lower."]}, "run_times": {"this_property": ["r²SCAN+SOC single point with band energies (22 atoms, 32 k-points, with a search for the band edges over many further k-points): 21 s on 16 vCPUs (Intel Xeon)."]}}